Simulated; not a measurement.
{"formula": "K6InTe4Cl", "space_group": "P6_3mc", "property": "Bader charges", "method": {"name": "r²SCAN+rVV10, with Bader's analysis of the density", "program": "our DFT code", "known_error": "In our tests on over 100 crystals, our DFT code's and VASP's mean charges of an element differed by 0.01 e in the median, and by about 0.3 e at most, in perchlorates, where our DFT code's match a calculation with all the electrons."}, "notes": ["A Bader charge is not an oxidation state: in a salt it's usually smaller, and in an alloy it also counts how the atoms share the space.", "Our own script averages the atoms' charges, and gives any maximum of the density on a bond between two like atoms of a non-metal or metalloid to those atoms.", "The values leave out spin–orbit coupling.", "The remaining notes are on the crystal's structure and ground state.", "The gap in r²SCAN+rVV10 is typically 20 to 30% too narrow, by our tests.", "With spin–orbit coupling a gap in r²SCAN+rVV10 is usually too narrow, so it needn't be nearer the real one than the gap without."], "caution": "The crystal's structure or ground state is in some doubt; see the notes after the results.", "structure": {"cell": {"a": 11.31, "c": 7.908}, "sites": [["K", "6c", 0.1244, 0.8756, 0], ["K", "6c", 0.4805, 0.5195, 0.2989], ["In", "2b", "1/3", "2/3", 0.6824], ["Te", "2b", "1/3", "2/3", 0.0361], ["Te", "6c", 0.1979, 0.8021, 0.5752], ["Cl", "2a", 0, 0, 0.2571]], "relaxed_in": "r²SCAN+rVV10", "starting_structure": "a measured one from the Crystallography Open Database"}, "values": {"mean_charges_e": {"K": 0.8, "In": 0.77, "Te": -1.18, "Cl": -0.87}, "mean_basin_volumes_Å3": {"K": 23.6, "In": 22.6, "Te": 59.4, "Cl": 35.9}}, "ground_state": {"method": "r²SCAN+rVV10", "program": "our DFT code", "energy_above_hull_meV_per_atom": 0, "magnetic_order": "none"}, "notes_on_the_results": {"notes": ["The remaining notes are on the crystal's structure and ground state.", "The ground state's band edges weren't searched for again with spin–orbit coupling, so its gap with that may be too wide."]}, "run_times": {"this_property": ["Our DFT code, r²SCAN+rVV10 single point with Bader charges (24 atoms, 80 k-points): 35 s on 16 vCPUs (AMD EPYC)."]}}